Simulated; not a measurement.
{"material": "amorphous SiO₂/largely crystalline HfO₂ with an oxide layer of 75% Th and 25% Mg", "family": "dipole layers between amorphous silica and largely crystalline hafnia", "design": {"dopant": "Th", "codopant": "Mg", "share": 25}, "added_cations_1e14_per_cm2": {"Mg": 1.81, "Th": 5.44}, "method": "Learned potentials made this structure. NEP89 quenched the two films, and PET-MAD relaxed them, and then, with every mass set to 25 u, melted the middle of the stack at 5000 K, held it at 3200 K for 4.5 ps, cooled it to 1400 K in 9 ps and then to 100 K, and relaxed it. r²SCAN at 500 eV (PAW, Γ point, dipole correction) then relaxed it for up to 12 steps, towards 0.12 eV/Å. Atoms tagged 0 stayed where the potentials put them, and those tagged 2 moved as one body. The undoped stacks' and crystalline oxides' values were calculated beforehand in the DFT code, with the same PAW files. A threshold shift is the vacuum step of a blank, which is the same stack with a layer of HfO₂, less this stack's.", "check_against_measurements": "This method missed its check: for six elements, differences between mean shifts were 0.32 V off, where 0.25 was allowed and predicting no change gives 0.44. That supports a large change's direction, and not its size. The other quantities are unchecked. No measured shift was compared for Th.", "limits": "There is no silicon channel, gate metal or fixed charge, and the layer was put at the interface by hand. The potentials have no explicit long-range electrostatics. PET-MAD's energies favour large dipoles more than r²SCAN's do, so it probably exaggerates differences between layers. The slab's free faces can set its gap. The melt's height is fixed by an assumed volume for each oxide, which the added thickness mostly repeats.", "note": "This is one small glass. Its step scatters from glass to glass by 0.6 to 1.2 V, depending on the layer, so only the mean of many is a prediction. A state's shares are as the DFT code divides it among the atoms, and another division would give other shares.", "zero_of_the_shifts": "The blank only adds HfO₂ to HfO₂, which should shift nothing, yet its vacuum step lies 0.26 ± 0.05 V from that of the stack with no layer, for an unknown cause. So the zero of these shifts is unsure by about that much, and those from the blank were mostly more negative than the measured ones.", "threshold_shift_of_all_cells_V": {"mean": -0.426, "standard_error": 0.066, "cells": 126, "mean_from_the_stack_with_no_layer": -0.151}, "r2SCAN": {"vacuum_step_hafnia_less_silica_eV": 0.392, "slab_gap_eV": 3.388, "highest_filled_state_shares": {"O": 0.94, "Si": 0.0, "Hf": 0.05, "Mg": 0.0, "Th": 0.01}, "lowest_empty_state_shares": {"O": 0.58, "Si": 0.33, "Hf": 0.0, "Mg": 0.0, "Th": 0.09}, "threshold_shift_V": -1.659, "largest_force_left_eV_per_angstrom": 0.097, "dopants": {"Mg": {"effective_coordination_number": 3.94, "oxygen_bond_angstrom": 1.951, "share_of_its_oxygens_on_Si": 0.75, "share_of_its_oxygens_on_Hf": 0.25}, "Th": {"effective_coordination_number": 5.39, "oxygen_bond_angstrom": 2.309, "share_of_its_oxygens_on_Si": 0.39, "share_of_its_oxygens_on_Hf": 0.68}}, "Si_O_Si_bridges": 40, "oxygens_on_one_Si": 16, "O_O_bonds": 0}, "structure_from_the_learned_potentials": {"cell_angstrom": [10.5, 10.5, 29.0], "elements": "O O Si O O O O O O Si Si O Si Si Si O O O Si O O O Si O O O Si Si O O Si O O O Si O Si O O Si O O O O O Si O Si O Si Si O O Si Si Si O O O O O Si O O O O Si Si O O O O Hf O O Hf Hf O O Hf O O O Hf O O O O O O O O O Hf O O O Hf Hf O O Hf O Hf O O Hf O Hf O Hf O O O Hf O Hf Hf O O O O O Hf Hf O Hf Hf Hf Hf O O O O O O Hf O O O O Hf O O O O Mg Th Th O O Mg Th Th O O O O O O Th O Th O O O", "tags": "0111101110000010111110111110000101101110001000100110001101101110110101012112212111112221121122221122211112222121211112222211211211111122112222221111111111111111111111", "positions_angstrom": [[4.499, 5.243, 7.938], [2.203, 2.372, 9.318], [5.595, 0.779, 15.11], [7.609, 8.393, 14.207], [5.848, 6.996, 12.909], [5.368, 9.921, 7.768], [5.07, 4.613, 15.459], [9.597, 10.312, 10.187], [7.803, 5.289, 10.802], [0.792, 3.009, 8.589], [7.914, 2.068, 6.315], [8.447, 5.785, 8.448], [2.76, 0.124, 5.574], [0.438, 2.083, 5.804], [7.756, 6.488, 9.746], [2.792, 8.955, 5.161], [3.337, 3.926, 13.071], [8.345, 7.938, 10.254], [2.205, 4.989, 13.543], [5.546, 0.875, 16.736], [0.158, 7.968, 11.37], [0.823, 3.657, 5.419], [4.727, 7.772, 11.961], [5.995, 0.988, 9.78], [4.632, 1.94, 14.529], [9.11, 1.89, 11.811], [2.594, 1.006, 10.17], [3.788, 9.513, 7.962], [1.086, 4.467, 7.87], [6.609, 2.054, 5.309], [2.963, 7.455, 5.992], [5.29, 4.354, 10.228], [4.731, 3.863, 5.684], [6.314, 1.054, 12.164], [4.97, 5.769, 9.516], [4.02, 1.155, 5.156], [3.458, 9.102, 14.468], [1.717, 6.226, 12.588], [4.25, 6.766, 10.717], [8.201, 5.135, 6.991], [9.337, 1.757, 5.561], [6.716, 5.608, 6.422], [1.205, 0.927, 11.101], [8.079, 3.522, 7.019], [2.84, 0.066, 7.193], [6.01, 0.874, 8.184], [6.241, 6.76, 9.237], [5.057, 2.26, 5.842], [9.622, 5.495, 6.221], [10.14, 1.291, 10.71], [5.281, 0.341, 11.189], [3.342, 8.028, 7.469], [1.396, 0.926, 5.114], [5.08, 5.308, 6.409], [0.228, 6.85, 12.588], [6.626, 7.118, 14.382], [7.493, 1.018, 7.505], [2.152, 2.598, 16.31], [9.67, 5.67, 12.542], [1.676, 6.366, 6.008], [5.59, 7.357, 15.62], [9.15, 8.856, 14.076], [10.104, 2.589, 9.634], [4.261, 6.503, 5.611], [3.189, 10.099, 9.448], [8.98, 9.559, 12.526], [0.707, 5.04, 6.358], [9.394, 8.917, 11.026], [0.707, 1.94, 7.386], [3.823, 1.128, 11.269], [5.08, 1.998, 7.455], [5.27, 9.216, 11.307], [8.972, 4.627, 22.347], [5.461, 0.075, 19.991], [5.478, 5.181, 20.308], [3.721, 2.041, 23.452], [7.221, 2.041, 23.454], [10.324, 7.189, 17.809], [5.47, 5.99, 23.828], [8.961, 1.122, 16.203], [1.906, 7.217, 19.648], [1.699, 2.034, 19.569], [0.123, 4.459, 18.377], [0.24, 6.024, 19.705], [0.217, 8.764, 22.071], [8.973, 3.185, 23.876], [3.72, 8.763, 22.068], [5.098, 5.329, 17.927], [6.735, 7.972, 19.182], [3.725, 6.041, 21.869], [7.745, 10.484, 17.999], [10.011, 5.021, 15.684], [7.215, 8.762, 22.069], [8.965, 9.876, 22.354], [7.219, 6.043, 21.869], [8.966, 0.741, 23.827], [10.128, 1.863, 17.758], [8.884, 3.396, 18.536], [5.468, 9.88, 22.357], [7.225, 3.513, 22.061], [1.97, 3.183, 23.87], [0.143, 0.794, 19.678], [8.904, 10.031, 20.258], [7.326, 0.927, 19.798], [8.877, 4.766, 20.235], [0.221, 6.044, 21.868], [5.473, 4.629, 22.346], [5.469, 0.744, 23.833], [0.217, 7.286, 23.457], [9.072, 7.249, 19.996], [3.719, 7.287, 23.457], [7.652, 5.93, 14.841], [8.965, 8.431, 23.881], [2.676, 5.264, 17.71], [8.858, 6.278, 16.589], [6.889, 2.716, 19.038], [7.235, 6.112, 19.785], [0.219, 2.04, 23.451], [1.968, 5.988, 23.823], [3.723, 3.512, 22.059], [1.969, 0.741, 23.824], [0.217, 0.792, 21.868], [2.603, 5.631, 14.949], [8.882, 8.692, 18.607], [7.215, 7.287, 23.458], [0.043, 9.84, 18.217], [1.895, 3.431, 18.094], [1.968, 9.875, 22.352], [4.0, 6.124, 16.277], [3.674, 5.877, 19.484], [3.883, 2.66, 18.619], [4.041, 7.532, 18.167], [7.951, 8.073, 16.91], [1.936, 10.094, 20.175], [3.726, 0.792, 21.87], [1.968, 8.43, 23.88], [3.525, 0.912, 19.666], [3.557, 10.203, 18.077], [7.216, 0.793, 21.871], [0.221, 3.513, 22.057], [5.466, 8.434, 23.886], [1.972, 4.627, 22.346], [8.969, 5.99, 23.825], [5.471, 3.187, 23.872], [7.875, 5.254, 17.959], [0.961, 3.901, 13.612], [5.109, 3.695, 13.772], [7.063, 3.261, 10.923], [1.958, 8.635, 17.939], [2.393, 10.3, 14.298], [3.079, 8.209, 15.784], [8.009, 0.784, 13.047], [5.688, 9.071, 17.491], [9.15, 4.073, 14.003], [6.921, 3.591, 12.998], [4.952, 9.803, 14.768], [3.613, 8.255, 13.058], [9.09, 2.064, 20.063], [9.974, 1.949, 14.702], [7.206, 0.872, 14.808], [2.077, 1.986, 14.289], [9.519, 9.899, 15.204], [5.63, 3.283, 17.213], [2.041, 4.742, 20.178], [7.989, 2.882, 16.612], [10.299, 7.725, 13.941]]}, "structure_after_r2SCAN": {"cell_angstrom": [10.5, 10.5, 29.0], "elements": "O O Si O O O O O O Si Si O Si Si Si O O O Si O O O Si O O O Si Si O O Si O O O Si O Si O O Si O O O O O Si O Si O Si Si O O Si Si Si O O O O O Si O O O O Si Si O O O O Hf O O Hf Hf O O Hf O O O Hf O O O O O O O O O Hf O O O Hf Hf O O Hf O Hf O O Hf O Hf O Hf O O O Hf O Hf Hf O O O O O Hf Hf O Hf Hf Hf Hf O O O O O O Hf O O O O Hf O O O O Mg Th Th O O Mg Th Th O O O O O O Th O Th O O O", "tags": "0111101110000010111110111110000101101110001000100110001101101110110101012112212111112221121122221122211112222121211112222211211211111122112222221111111111111111111111", "positions_angstrom": [[4.499, 5.243, 7.938], [2.197, 2.368, 9.315], [5.592, 0.745, 14.952], [7.682, 8.297, 13.974], [5.849, 6.946, 12.769], [5.368, 9.921, 7.768], [5.073, 4.576, 15.284], [9.624, 10.318, 10.034], [7.756, 5.315, 10.785], [0.792, 3.009, 8.589], [7.914, 2.068, 6.315], [8.447, 5.785, 8.448], [2.76, 0.124, 5.574], [0.438, 2.083, 5.804], [7.73, 6.5, 9.724], [2.792, 8.955, 5.161], [3.394, 3.904, 12.836], [8.322, 7.969, 10.14], [2.248, 4.951, 13.298], [5.507, 0.848, 16.571], [0.192, 7.935, 11.14], [0.823, 3.657, 5.419], [4.717, 7.741, 11.865], [5.978, 0.983, 9.764], [4.652, 1.911, 14.351], [9.106, 1.844, 11.742], [2.592, 0.995, 10.16], [3.788, 9.513, 7.962], [1.086, 4.467, 7.87], [6.609, 2.054, 5.309], [2.963, 7.455, 5.992], [5.295, 4.321, 10.174], [4.731, 3.863, 5.684], [6.33, 1.005, 12.127], [4.965, 5.749, 9.5], [4.02, 1.155, 5.156], [3.456, 9.074, 14.325], [1.762, 6.167, 12.312], [4.213, 6.744, 10.632], [8.201, 5.135, 6.991], [9.337, 1.757, 5.561], [6.716, 5.608, 6.422], [1.195, 0.905, 11.071], [8.079, 3.522, 7.019], [2.84, 0.066, 7.193], [6.01, 0.874, 8.184], [6.223, 6.749, 9.193], [5.057, 2.26, 5.842], [9.622, 5.495, 6.221], [10.14, 1.266, 10.649], [5.279, 0.312, 11.174], [3.342, 8.028, 7.469], [1.396, 0.926, 5.114], [5.08, 5.308, 6.409], [0.283, 6.815, 12.367], [6.664, 7.06, 14.223], [7.493, 1.018, 7.505], [2.2, 2.58, 16.157], [9.711, 5.647, 12.36], [1.676, 6.366, 6.008], [5.613, 7.324, 15.438], [9.214, 8.792, 13.887], [10.092, 2.59, 9.604], [4.261, 6.503, 5.611], [3.171, 10.09, 9.432], [9.042, 9.538, 12.361], [0.707, 5.04, 6.358], [9.432, 8.909, 10.869], [0.707, 1.94, 7.386], [3.823, 1.106, 11.249], [5.08, 1.998, 7.455], [5.259, 9.188, 11.208], [8.956, 4.527, 22.129], [5.456, -0.005, 19.747], [5.468, 5.099, 20.103], [3.704, 1.941, 23.234], [7.204, 1.942, 23.236], [10.324, 7.133, 17.653], [5.454, 5.89, 23.609], [8.988, 1.06, 16.059], [1.89, 7.131, 19.479], [1.698, 1.955, 19.378], [0.115, 4.405, 18.172], [0.222, 5.956, 19.511], [0.2, 8.664, 21.853], [8.957, 3.085, 23.658], [3.704, 8.663, 21.85], [5.106, 5.3, 17.74], [6.754, 7.909, 18.967], [3.708, 5.942, 21.651], [7.75, 10.437, 17.781], [10.098, 5.064, 15.479], [7.199, 8.662, 21.851], [8.949, 9.776, 22.136], [7.202, 5.943, 21.651], [8.95, 0.642, 23.609], [10.154, 1.812, 17.582], [8.889, 3.331, 18.345], [5.452, 9.78, 22.139], [7.209, 3.413, 21.843], [1.953, 3.083, 23.652], [0.138, 0.724, 19.476], [8.893, 9.957, 20.045], [7.321, 0.867, 19.594], [8.859, 4.688, 20.02], [0.205, 5.944, 21.649], [5.457, 4.53, 22.128], [5.453, 0.645, 23.615], [0.201, 7.186, 23.239], [9.048, 7.17, 19.808], [3.703, 7.188, 23.239], [7.667, 5.854, 14.676], [8.948, 8.331, 23.663], [2.683, 5.223, 17.494], [8.879, 6.228, 16.423], [6.89, 2.655, 18.841], [7.214, 6.037, 19.57], [0.203, 1.94, 23.233], [1.952, 5.888, 23.605], [3.707, 3.412, 21.841], [1.953, 0.641, 23.606], [0.2, 0.693, 21.65], [2.635, 5.623, 14.693], [8.874, 8.62, 18.413], [7.199, 7.187, 23.24], [0.024, 9.786, 17.993], [1.899, 3.39, 17.941], [1.952, 9.775, 22.134], [4.0, 6.078, 16.077], [3.67, 5.818, 19.29], [3.897, 2.622, 18.465], [4.042, 7.505, 18.02], [7.977, 8.013, 16.693], [1.922, 10.006, 19.951], [3.71, 0.693, 21.652], [1.952, 8.33, 23.662], [3.517, 0.851, 19.456], [3.534, 10.156, 17.861], [7.2, 0.693, 21.652], [0.205, 3.413, 21.839], [5.45, 8.334, 23.668], [1.956, 4.527, 22.128], [8.953, 5.89, 23.607], [5.455, 3.087, 23.654], [7.866, 5.183, 17.748], [1.008, 3.858, 13.389], [5.134, 3.674, 13.61], [7.093, 3.251, 10.84], [1.949, 8.566, 17.795], [2.391, 10.263, 14.151], [3.112, 8.172, 15.634], [8.041, 0.715, 12.975], [5.667, 9.032, 17.332], [9.219, 4.042, 13.867], [6.972, 3.539, 12.892], [4.961, 9.772, 14.576], [3.588, 8.214, 12.93], [9.083, 1.988, 19.862], [10.011, 1.92, 14.559], [7.21, 0.796, 14.703], [2.113, 1.965, 14.146], [9.534, 9.857, 15.004], [5.631, 3.246, 17.052], [2.045, 4.647, 19.946], [8.022, 2.836, 16.41], [10.406, 7.717, 13.719]]}, "run_times": ["melt and quench of 2 cells with the learned potential PET-MAD, 64 runs (166 atoms): 3,061 to 6,061 s each on 4 vCPUs (AMD EPYC, Intel Xeon).", "r²SCAN relaxation, 127 runs (166 atoms): 162 to 914 s each on 16 vCPUs (AMD EPYC, Intel Xeon).", "HSE06 single point, 4 runs (166 atoms): 492 to 948 s each on 16 vCPUs (AMD EPYC, Intel Xeon)."]}